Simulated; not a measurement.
{"formula": "AgZnRhF6", "space_group": "P-31c", "property": "electronic permittivity and Born charges", "method": {"name": "HSE06 perturbation theory, with the ions held, on the structure from r²SCAN", "program": "dft", "known_error": "In our tests of HSE06 on 19 crystals without moments, the electronic permittivity was typically 2% from the measured one, and at worst 35% too low."}, "notes": ["The indices and the reflectance, at normal incidence, hold well below the gap and above the vibrations, and the polarisability is by Clausius and Mossotti's relation. A single permittivity is a mean over directions, and the single index and the reflectance follow from the mean electronic permittivity. The principal indices are listed lowest first, and the birefringence is their spread.", "Tensors have x along a and y in the plane of a and b, and a Born tensor is that of the atom at its site's listed position, with a row for each direction of the field.", "The structure's stability wasn't tested in HSE06.", "The remaining notes are on the crystal's structure and ground state.", "r²SCAN puts Cu's and Ag's filled d levels too high, so such a compound's gap is typically 1 to 2 eV too narrow, and can close."], "values": {"electronic_permittivity": 2.61, "refractive_index": 1.62, "principal_refractive_indices": [1.572, 1.639, 1.639], "birefringence": 0.066, "reflectance_below_the_gap": 0.056, "electronic_polarisability_Å3_per_formula_unit": 10.6, "electronic_permittivity_tensor": [[2.69, 0, 0], [0, 2.69, 0], [0, 0, 2.47]], "born_charges_e": [{"site": "Ag", "mean": 1.42, "tensor": [[1.33, -0.04, 0], [0.04, 1.33, 0], [0, 0, 1.61]]}, {"site": "Zn", "mean": 2.26, "tensor": [[2.61, 0, 0], [0, 2.61, 0], [0, 0, 1.55]]}, {"site": "Rh", "mean": 2.71, "tensor": [[3.0, 0, 0], [0, 3.0, 0], [0, 0, 2.12]]}, {"site": "F", "mean": -1.06, "tensor": [[-1.11, -0.35, -0.02], [-0.43, -1.21, -0.48], [-0.06, -0.49, -0.88]]}]}, "structure": {"cell": {"a": 5.325, "c": 10.291}, "sites": [["Ag", "2b", 0, 0, 0], ["Zn", "2c", "1/3", "2/3", 0.25], ["Rh", "2d", "2/3", "1/3", 0.25], ["F", "12i", 0.0075, 0.363, 0.6463]], "relaxed_in": "r²SCAN", "starting_structure": "a calculated one from the Alexandria database"}, "ground_state": {"method": "r²SCAN", "program": "dft", "energy_above_hull_meV_per_atom": 19, "magnetic_order": "none"}, "run_times": {"this_property": ["HSE06 single point (18 atoms, 32 k-points): 29 s on 16 vCPUs (Intel Xeon).", "HSE06 DFPT permittivity and Born charges with their ground state (18 atoms, 32 k-points, further k-points of its own for the field's response): 76 s on 32 vCPUs (Intel Xeon).", "Together these used 48 vCPU-minutes."]}}